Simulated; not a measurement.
{"step": "TiCpCl* → TiCl* + (Cp)*", "covered_by": "Si*, 12 in the cell, or 8.8 a nm²", "abbreviations": {"Cp": "cyclopentadienyl, C5H5"}, "face": "C54-TiSi₂(111)", "about": "Part of a network of reactions for the thermal atomic layer deposition of TiSi2 on itself. The slab was cut from the crystal at rev-vdW-DF2's lattice (a = 4.805, b = 8.267, c = 8.541 Å), and is 6.9 Å thick, with its lowest 42% of atoms held and Si outermost. In rev-vdW-DF2 it had the lowest surface energy of 26 endings of 9 low-index faces that aren't polar, each in its smallest cell, at chemical potentials midway between those of the film's equilibria with its two neighbouring solids. In rev-vdW-DF2's tests of this slab with Cl, CO and an adatom, a finer k-mesh than the energies' moved an energy of adsorption by up to 0.01 eV (1.1%), a wider cell (where the site was the same) by 0.006 eV (0.5%), and more held layers by 0.04 eV (3.5%), where the percentages are of those energies' mean size. The film is taken to be this form of the crystal, though it may grow in another, or be amorphous.", "method": "Plane-wave PAW DFT in our DFT code. rev-vdW-DF2 made the structures and vibrations, from starts that learned potentials proposed, and r²SCAN+rVV10, optB88-vdW and RPBE are single points on those structures. optB88-vdW is close kin to rev-vdW-DF2, so their agreement shows little. RPBE has no dispersion, so it binds large fragments too weakly, to the slab and to each other. A star marks what is adsorbed. Energies are electronic, with no zero-point energy unless they say so. PET-MAD ran with D3 dispersion. The slab is Ti24Si48, with its lowest 30 atoms held, in a cell of 1.36 nm² by 25 Å, with a dipole correction. Its k-mesh is 2×2 shifted for structures and 3×3 for energies, which are extrapolated from a Gaussian smearing of 0.2 eV. Each energy had a search for lower electronic states. rev-vdW-DF2's also tested for a magnet, and the other methods have spin only where it found one. In a bond or a structure the slab's atoms are marked (s) and the layer's (l), and z is from the slab's highest atom under the layer alone. Atoms count as bonded within 1.22 times the sum of their covalent radii plus 0.1 Å, and hollows of different stacking aren't told apart. Wavenumbers are with the slab held still, so by the reduced mass the stretch of a bond to one of its atoms is too low, by up to about half where that atom is much the lighter. The layer is held still too, so the stretch of a heavy atom's bond to one of its light atoms can be several times too low. The layer serves as the surface. Its atoms stay near their places in the lowest arrangement found in which all touch the slab, and none of the slab's moves by over about 1.8 Å. Each energy is taken against that layer alone. Whatever the equation names is added to the whole layer. Whether such a layer would form, or last at a process's temperature, isn't tested here. Each reactant and product is at its lowest found, in a cell of its own with the whole layer.", "the_layer_alone_in_rev-vdW-DF2": {"copies_by_their_bonds": {"Si to 4 Si and 2 Ti": 6, "Si to 2 Si and 1 Ti": 6}, "contacts_of_bonding_length_between_copies": {"Si–Si": 12}, "it_rebuilds_the_face": "It moves atoms of the slab by up to about 1.2 Å."}, "search": "The learned potential PET-MAD began 32 scans, and refined the lowest. DFT tried 3 of its lowest paths, and a lower one may exist. Moves between sites are taken to be faster than the step.", "known_errors": ["Against 15 barriers of small molecules on Ru, Rh, Ir and NiAl, derived from measurements (three are those of functionals that match molecular beams, one of them RPBE), the mean absolute error was 0.41 eV (46% of the mean size) in rev-vdW-DF2, 0.50 (55%) in r²SCAN+rVV10, 0.35 (39%) in optB88-vdW and 0.16 (18%) in RPBE. On average rev-vdW-DF2 put the 7 from the gas 0.56 eV (77%) too low, the 5 splittings on the surface 0.29 eV (31%) too low and the 3 recombinations 0.28 eV (22%) too high. In rev-vdW-DF2, 29 differences between them of over 0.2 eV (0.87 on average) were 58% off, and 86% had the right sign. So rev-vdW-DF2 missed our pass mark (0.2 eV and 25%, with differences under 50% off and 85% right in sign). RPBE met it. Trends between faces are barely tested. No measured case had a halogen, a precursor or a large ligand, or was on Mo or a silicide.", "In all 26 whole reactions that were checked against tabulated enthalpies (of metal halides, carbonyls and RuO₄), all four methods put the way from the gaseous precursor to the film too far uphill, by a mean 1.6 to 1.9 eV a molecule (47% to 57% of the mean size). Their spread doesn't show this error, and how it's shared among the steps is unknown.", "That check is of clean faces. Among spectators only two values were checked, water's binding among O on Ru and CO's barrier to burning among O on Rh (with 0.44 of a layer, against the measured 0.5), and the mean absolute error was 0.18 eV (20% of the mean size) in rev-vdW-DF2, 0.33 (37%) in r²SCAN+rVV10, 0.18 (21%) in optB88-vdW and 0.27 (30%) in RPBE. These are too few for a pass.", "A lower arrangement may exist. A fragment that is no step's reactant has seldom had such a start.", "Of 161 random states and tops on covered faces, a search twice as long from another seed found one lower by over 0.1 eV for 29 (18%), by 1.12 eV at most, and only a higher one for 25. It found one for 1 of the 2 that had none.", "In 14 random cases with no spin in the narrower cells, VASP's r²SCAN+rVV10 gave the saddles' heights over their two ends within 0.008 eV of this program's on average (1.0% of their mean size), and 0.04 eV at worst."], "outcome": "The top is a saddle that was converged on DFT's forces, with a negative curvature along its mode. DFT relaxations from its two sides gave the structures before and after it. Those could stop at 0.05 eV/Å, so either may be a shelf and no true minimum. The saddle's mode hardly changes the reacting Ti–C distance, so it's mainly another motion, such as a turn, a slide or an approach to the slab.", "top_above_the_reactants_eV": {"covered": {"rev-vdW-DF2": 1.29, "r²SCAN+rVV10": 1.35, "optB88-vdW": 1.26, "RPBE": 1.21, "range": "0.14 eV, 11% of their mean size (0.09 eV without RPBE)"}, "clean": {"rev-vdW-DF2": 1.3, "r²SCAN+rVV10": 1.41, "optB88-vdW": 1.26, "RPBE": 1.2}}, "top_above_the_products_eV": {"covered": {"rev-vdW-DF2": 0.42, "r²SCAN+rVV10": 0.65, "optB88-vdW": 0.33, "RPBE": 0.24, "range": "0.41 eV, 100% of their mean size (0.32 eV without RPBE)"}, "clean": {"rev-vdW-DF2": 0.6, "r²SCAN+rVV10": 0.66, "optB88-vdW": 0.71, "RPBE": 0.76}}, "reaction_energy_eV": {"covered": {"rev-vdW-DF2": 0.87, "r²SCAN+rVV10": 0.71, "optB88-vdW": 0.92, "RPBE": 0.98, "range": "0.27 eV, 31% of their mean size (0.21 eV without RPBE)", "signs": "agree"}, "clean": {"rev-vdW-DF2": 0.7, "r²SCAN+rVV10": 0.75, "optB88-vdW": 0.55, "RPBE": 0.44}}, "rise_of_the_top_from_the_clean_face_eV": {"rev-vdW-DF2": -0.12, "r²SCAN+rVV10": -0.21, "optB88-vdW": -0.12, "RPBE": -0.06, "range": "0.15 eV, 118% of their mean size (0.09 eV without RPBE)", "signs": "agree"}, "rates": {"about": "By transition-state theory, at kT/h over the highest in free energy of the top and the two sides, with no tunnelling, diffusion or count of equivalent paths. Where two fragments meet, a constant is per site, and is to be multiplied by both coverages. The adsorbate's atoms vibrate harmonically on a rigid slab, with imaginary modes and those under 50 cm⁻¹ raised to that, which understates the entropy of what is loosely bound. They leave out the layer's own vibrations and the entropy of its arrangements.", "°C": [200, 300, 400], "forward": {"rev-vdW-DF2_zero_point_change_to_the_top_eV": -0.09, "rev-vdW-DF2_prefactor_over_the_top_at_300_°C_per_s": "1.4e+13", "log10_rate_constant_per_s": {"rev-vdW-DF2": [0.2, 2.5, 4.2], "r²SCAN+rVV10": [-0.4, 2.0, 3.7], "optB88-vdW": [0.6, 2.9, 4.4], "RPBE": [1.1, 3.3, 4.8], "range": [1.5, 1.3, 1.1], "range_without_RPBE": [1.0, 0.9, 0.7]}}, "backward": {"rev-vdW-DF2_zero_point_change_to_the_top_eV": -0.06, "rev-vdW-DF2_prefactor_over_the_top_at_300_°C_per_s": "1.1e+14", "log10_rate_constant_per_s": {"rev-vdW-DF2": [10.1, 10.9, 11.5], "r²SCAN+rVV10": [7.7, 8.9, 9.8], "optB88-vdW": [11.1, 11.7, 12.1], "RPBE": [12.1, 12.5, 12.8], "range": [4.4, 3.6, 3.0], "range_without_RPBE": [3.4, 2.8, 2.3]}}}, "in_rev-vdW-DF2": {"apart": {"TiCpCl*": "Ti to 4 Si", "TiCl*": "Ti to 5 Si and 1 Ti", "(Cp)*": "C to 1 Si (×3)"}, "along_the_path": {"before": {"eV_against_the_top_on_the_structures_mesh": -1.28, "parting_Ti1–C2_Å": 2.37, "bonded": "Ti to 4 Si"}, "top": {"eV_against_the_top_on_the_structures_mesh": 0.0, "parting_Ti1–C2_Å": 2.29, "bonded": "Ti to 5 Si"}, "after": {"eV_against_the_top_on_the_structures_mesh": -0.5, "parting_Ti1–C2_Å": 3.58, "bonded": "Ti to 5 Si and 1 Ti; C to 1 Si"}}, "at_the_top": {"bonds_to_the_slab_Å": {"Ti1–Si(l)": [2.62, 2.62, 2.72], "Ti1–Si(s)": [2.64, 3.06]}, "own_bonds_Å": {"Ti1–C2": 2.29, "C2–C4": 1.42, "C4–C6": 1.41, "C6–C8": 1.42, "Ti1–C10": 2.52, "C2–C10": 1.44, "C8–C10": 1.4, "Ti1–Cl12": 2.29}, "bader_charge_e": 0.5, "bader_charges_e": {"Ti1": 1.45, "C2": -0.26, "C4": -0.04, "C6": -0.09, "C8": -0.04, "C10": -0.16, "Cl12": -0.61}, "work_function_eV": {"the_layer_alone": 5.03, "with_it": 4.91}, "wavenumbers_cm-1": "25i 54 74 84 95 107 124 153 160 205 252 353 567 570 656 713 751 808 810 824 871 983 1007 1038 1046 1111 1238 1321 1325 1404 1416 3024 3104 3109 3119 3131", "structure_Å": "Ti1 0.00 0.00 1.81; C2 0.82 1.31 3.50; H3 -0.25 1.46 3.73; C4 1.75 2.37 3.42; H5 1.50 3.42 3.23; C6 3.04 1.85 3.64; H7 3.95 2.44 3.77; C8 2.92 0.45 3.86; H9 3.74 -0.24 4.06; C10 1.56 0.10 3.79; H11 1.14 -0.85 4.10; Cl12 -1.56 -1.08 3.08; Si(s) 0.22 -1.28 -0.96; Si(s) 0.19 1.85 -0.07; Si(l) 2.19 0.23 0.40; Si(l) -1.95 1.77 1.13; Si(l) 1.15 -2.24 1.10"}}, "notes": ["On the clean face, the saddle's mode hardly changes the reacting Ti–C distance, so it's mainly another motion, such as a turn, a slide or an approach to the slab."], "doubts": ["Some of these results are doubtful; see the notes after them."], "notes_on_the_results": {"doubts": ["(Cp)* on the clean face moves an atom of the slab by 1.39 Å, so it doesn't simply lie on the face as that was cut."]}, "run_times": ["a search for a fragment's layers with the learned potential PET-MAD (102 atoms): 2,171 s on 16 vCPUs (AMD EPYC).", "anneals by molecular dynamics, and relaxations with a learned potential, and not DFT (84 atoms): 143 s on one shared H100.", "relaxations with a learned potential, and not DFT (84 atoms): 1 s on one shared H100.", "rev-vdW-DF2 relaxation of a slab in our DFT code, 2 runs (84 atoms): 62 to 68 s each on 16 vCPUs (AMD EPYC).", "rev-vdW-DF2 single point on a slab in our DFT code, with a search for lower electronic states, 4 runs (84 to 96 atoms): 19 to 446 s each on 16 vCPUs (AMD EPYC).", "a search for a fragment's poses with the learned potential PET-MAD (96 atoms): 791 s on 16 vCPUs (AMD EPYC).", "a search for a step's saddles with the learned potential PET-MAD (96 atoms): 1,679 s on 16 vCPUs (AMD EPYC).", "rev-vdW-DF2 search for a saddle and its ends in our DFT code, with the learned potential PET-MAD choosing the steps (96 atoms): 1,259 s on 16 vCPUs (Intel Xeon).", "r²SCAN+rVV10 single point on a slab in our DFT code, with a search for lower electronic states, 2 runs (84 to 96 atoms): 125 to 216 s each on 16 vCPUs (AMD EPYC, Intel Xeon).", "optB88-vdW single point on a slab in our DFT code, with a search for lower electronic states, 2 runs (84 to 96 atoms): 71 to 106 s each on 16 vCPUs (AMD EPYC, Intel Xeon).", "RPBE single point on a slab in our DFT code, with a search for lower electronic states, 2 runs (84 to 96 atoms): 37 to 77 s each on 16 vCPUs (AMD EPYC, Intel Xeon).", "rev-vdW-DF2 force constants of an adsorbate by finite differences in our DFT code, 2 runs (96 atoms): 431 to 439 s each on 16 vCPUs (AMD EPYC)."]}